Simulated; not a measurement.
{"formula": "Mg3Pt2Hg", "space_group": "P4/mmm", "property": "electric field gradients and quadrupole couplings", "method": {"name": "r²SCAN", "program": "dft", "known_error": "In our tests on 74 crystals, 83 quadrupole couplings of various elements lay typically 10% from the measured ones, and within 25% four times in five, though small ones can be far off."}, "notes": ["Spin–orbit coupling is left out, which can move the gradients at and beside Pt and Hg. In our tests it moved some heavy elements' by next to nothing, and Bi's in Bi₂Se₃ by over half."], "caution": "Some of these results are doubtful; see the notes after them.", "structure": {"cell": {"a": 3.057, "c": 10.99}, "sites": [["Mg", "1a", 0, 0, 0], ["Mg", "2g", 0, 0, 0.3024], ["Pt", "2h", 0.5, 0.5, 0.1546], ["Hg", "1d", 0.5, 0.5, 0.5]], "relaxed_in": "r²SCAN", "starting_structure": "a calculated one, made by putting other elements into a structure from the Materials Project or the Crystallography Open Database and relaxing it with the learned potential PET-OMat"}, "values": {"sites": null}, "ground_state": {"method": "r²SCAN", "program": "dft", "energy_above_hull_meV_per_atom": 4, "magnetic_order": "none"}, "notes_on_the_results": {"notes": ["The gradients are for atoms at rest. Vzz is the tensor's principal value of largest size, in 10²¹ V/m², and η its asymmetry. C_Q is the size of eQVzz/h, for ²⁰¹Hg, which has spin 3/2 and Q = +387 mb (Stone, IAEA, INDC(NDS)-0833, 2021). A site's number counts its element's sites in the structure's order. None is given as a value, since a gradient at Hg didn't settle.", "The gradient at Hg didn't settle, since its Vzz of about +1.79 changes by 0.77 on a coarser mesh of k-points.", "Vzz at other sites: Mg1 −0.36, Mg2 +0.41, Pt +12.4.", "At another element's site that isn't called unsure, a coarser mesh of k-points may change the gradient by up to a quarter, or by 0.04 × 10²¹ V/m² where it is small."]}, "run_times": {"this_property": ["r²SCAN single point with electric field gradients (6 atoms, 3,920 k-points, 800 eV cutoff): 61 s on 16 vCPUs (Intel Xeon).", "r²SCAN single point with electric field gradients (6 atoms, 1,800 k-points, 800 eV cutoff): 46 s on 4 vCPUs (Intel Xeon).", "Together these used 19 vCPU-minutes."]}}